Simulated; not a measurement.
{"formula": "CaCrPa2O8", "space_group": "Cmmm", "property": "band gap", "method": {"name": "HSE06, without phonons or spin–orbit coupling, but for the values that name the coupling", "program": "dft", "known_error": "In our tests on 44 magnetic insulators of 3d metals, HSE06 missed the measured gap, mostly an edge of absorption, by 0.7 eV on average, and was usually too wide."}, "notes": ["Whether the gap is direct is judged in the zone of the magnetic cell, which is twice as large as the crystal's primitive cell and folds its bands.", "That is with the moments along c, and is only an estimate, since a magnet's band edges may be other states in the two methods.", "The remaining notes are on the crystal's structure and ground state.", "Few compounds of Pa have been made, so a missing competing phase is likelier than usual.", "r²SCAN can choose the wrong magnetic order, or give one to a crystal that really has none."], "structure": {"cell": {"a": 6.807, "b": 6.914, "c": 6.959}, "sites": [["Ca", "2a", 0, 0, 0], ["Cr", "2d", 0, 0, 0.5], ["Pa", "4l", 0, 0.5, 0.2568], ["O", "4i", 0, 0.3193, 0], ["O", "4j", 0, 0.2939, 0.5], ["O", "8o", 0.188, 0, 0.2954]], "relaxed_in": "r²SCAN", "starting_structure": "a calculated one from the Alexandria database"}, "values": {"band_gap_eV": 2.24, "gap_type": "indirect, but nearly direct", "least_direct_gap_eV": 2.27, "band_gap_with_spin_orbit_eV": 2.22}, "ground_state": {"method": "r²SCAN", "program": "dft", "energy_above_hull_meV_per_atom": 212, "band_gap_eV": 0.71, "band_gap_with_spin_orbit_eV": 0.69, "magnetic_order": "antiferromagnetic"}, "notes_on_the_results": {"notes": ["The gap with spin–orbit coupling is HSE06's, less the 0.02 eV that the coupling takes from the gap in r²SCAN on this structure."]}, "run_times": {"this_property": ["HSE06 single point with band energies (24 atoms, 3×3×3 k-mesh, bands at 6 k-points, spin-polarised): 8.2 min on 16 vCPUs (Intel Xeon)."]}}